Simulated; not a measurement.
{"formula": "Ba5SeS4", "space_group": "Immm", "property": "electric field gradients and quadrupole couplings", "method": {"name": "r²SCAN+rVV10", "program": "dft", "known_error": "In our tests on 74 crystals, 83 quadrupole couplings of various elements lay typically 10% from the measured ones, and within 25% four times in five, though small ones can be far off."}, "notes": ["The gradients are for atoms at rest. Vzz is the tensor's principal value of largest size. A coupling is the size of eQVzz/h, for the isotope's tabulated quadrupole moment Q (Stone, IAEA, INDC(NDS)-0833, 2021). A site's number counts its element's sites in the structure's order.", "The remaining notes are on the crystal's structure and ground state.", "The gap in r²SCAN+rVV10 is typically 20 to 30% too narrow, by our tests."], "caution": "Some of these results are doubtful; see the notes after them.", "values": {"sites": {"Ba1": {"Vzz_1e21_V_per_m2": -2.11, "asymmetry": 0.07, "isotope": "137Ba", "quadrupole_coupling_size_MHz": 12.0, "highest_NQR_line_MHz": 6.03}, "Ba2": {"Vzz_1e21_V_per_m2": 0.96, "asymmetry": 0.72, "isotope": "137Ba", "quadrupole_coupling_size_MHz": 5.47, "highest_NQR_line_MHz": 2.96}, "Ba3": {"Vzz_1e21_V_per_m2": -0.46, "asymmetry": 0.94, "isotope": "137Ba", "quadrupole_coupling_size_MHz": 2.63, "highest_NQR_line_MHz": 1.5}, "Se": {"Vzz_1e21_V_per_m2": -1.22, "asymmetry": 0.77}, "S1": {"Vzz_1e21_V_per_m2": -0.11, "asymmetry": 1.0, "isotope": "33S", "quadrupole_coupling_size_MHz": 0.185, "highest_NQR_line_MHz": 0.107}, "S2": {"Vzz_1e21_V_per_m2": 0.26, "asymmetry": 0.25, "Vzz_axis": "along b (towards a neighbouring Ba)", "isotope": "33S", "quadrupole_coupling_size_MHz": 0.437, "highest_NQR_line_MHz": 0.221}}}, "structure": {"cell": {"a": 4.548, "b": 6.44, "c": 22.755}, "sites": [["Ba", "2a", 0, 0, 0], ["Ba", "4i", 0, 0, 0.1993], ["Ba", "4i", 0, 0, 0.3964], ["Se", "2d", 0.5, 0, 0.5], ["S", "4j", 0.5, 0, 0.1005], ["S", "4j", 0.5, 0, 0.2984]], "relaxed_in": "r²SCAN+rVV10", "starting_structure": "a calculated one from the Alexandria database"}, "ground_state": {"method": "r²SCAN+rVV10", "program": "dft", "energy_above_hull_meV_per_atom": 4, "magnetic_order": "none"}, "notes_on_the_results": {"notes": ["By Löwdin's projections, S1's p orbital along the axis of Vzz holds 1.62 electrons, and the two across it 1.62 each on average; S2's p orbital along the axis of Vzz holds 1.62 electrons, and the two across it 1.62 each on average. These counts move charge from anions to cations, so they compare only between sites with like neighbours, and to about 0.03 electron. In our tests an imbalance of under 0.2 electron followed the gradient poorly.", "Where the asymmetry is near 1, Vzz's sign and axis say little."]}, "run_times": {"this_property": ["r²SCAN+rVV10 single point with electric field gradients (10 atoms, 120 k-points): 22 s on 4 vCPUs (AMD EPYC).", "r²SCAN+rVV10 single point (10 atoms, 120 k-points): 27 s on 4 vCPUs (AMD EPYC).", "Together these used 3.3 vCPU-minutes."]}}